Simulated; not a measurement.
{"formula": "Mg3Ni20B6", "space_group": "Fm-3m", "property": "electric field gradients and quadrupole couplings", "method": {"name": "r²SCAN", "program": "our DFT code", "known_error": "In our tests on 74 crystals, 83 quadrupole couplings of various elements lay typically 10% from the measured ones, and within 25% four times in five, though small ones can be far off."}, "notes": ["The gradients are for atoms at rest. Vzz is the tensor's principal value of largest size. A coupling is the size of eQVzz/h, for the isotope's tabulated quadrupole moment Q (Stone, IAEA, INDC(NDS)-0833, 2021). A site's number counts its element's sites in the structure's order."], "caution": "Some of these results are doubtful; see the notes after them.", "structure": {"cell": {"a": 10.465}, "sites": [["Mg", "4a", 0, 0, 0], ["Mg", "8c", 0.25, 0.25, 0.25], ["Ni", "32f", 0.3854, 0.3854, 0.3854], ["Ni", "48h", 0, 0.1703, 0.1703], ["B", "24e", 0.2708, 0, 0]], "relaxed_in": "r²SCAN", "starting_structure": "a measured one from the Crystallography Open Database"}, "values": {"sites": {"Mg1": {"Vzz_1e21_V_per_m2": 0.0}, "Mg2": {"Vzz_1e21_V_per_m2": 0.0}, "Ni1": {"Vzz_1e21_V_per_m2": -0.64, "asymmetry": 0.0, "isotope": "61Ni", "quadrupole_coupling_size_MHz": 2.52, "highest_NQR_line_MHz": 1.26}, "Ni2": {"Vzz_1e21_V_per_m2": -2.3, "asymmetry": 0.27, "isotope": "61Ni", "quadrupole_coupling_size_MHz": 9.02, "highest_NQR_line_MHz": 4.56}, "B": {"Vzz_1e21_V_per_m2": 0.1, "asymmetry": 0.0, "Vzz_axis": "along ⟨100⟩", "isotope": "11B", "quadrupole_coupling_size_MHz": 0.103, "highest_NQR_line_MHz": 0.051}}}, "ground_state": {"method": "r²SCAN", "program": "our DFT code", "energy_above_hull_meV_per_atom": 0, "magnetic_order": "none"}, "notes_on_the_results": {"notes": ["Among the atoms of B, Vzz lies along 3 different directions.", "By Löwdin's projections, B's p orbital along the axis of Vzz holds 0.99 electrons, and the two across it 0.99 each on average. These counts move charge from anions to cations, so they compare only between sites with like neighbours, and to about 0.03 electron. In our tests an imbalance of under 0.2 electron followed the gradient poorly.", "The gradient at Ni1 and Ni2 is less sure than the known error says. In our repeats of gradients over 0.3 × 10²¹ V/m² that passed our other checks, our DFT code's and VASP's sizes differed by over a quarter at 17 of 48 sites of Ni and 12 of 44 of Ir, against 4% of all others.", "At Ni1 and Ni2, a coarser mesh of k-points may change the gradient by up to a quarter, or by 0.04 × 10²¹ V/m² where it is small."]}, "run_times": {"this_property": ["Our DFT code, r²SCAN single point with electric field gradients (29 atoms, 7×7×7 k-mesh): 20 s on 16 vCPUs (AMD EPYC).", "Our DFT code, r²SCAN single point with electric field gradients (29 atoms, 6×6×6 k-mesh): 25 s on 4 vCPUs (AMD EPYC).", "Our DFT code, r²SCAN single point (29 atoms, 7×7×7 k-mesh): 15 s on 16 vCPUs (AMD EPYC).", "Together these used 11 vCPU-minutes."]}}